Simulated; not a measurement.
{"material": "amorphous SiO₂/largely crystalline HfO₂ with an oxide layer of 50% Ge and 50% Nb", "family": "dipole layers between amorphous silica and largely crystalline hafnia", "design": {"dopant": "Nb", "codopant": "Ge", "share": 50}, "added_cations_1e14_per_cm2": {"Ge": 3.63, "Nb": 3.63}, "method": "Learned potentials made this structure. NEP89 quenched the two films, and PET-MAD relaxed them, and then, with every mass set to 25 u, melted the middle of the stack at 5000 K, held it at 3200 K for 4.5 ps, cooled it to 1400 K in 9 ps and then to 100 K, and relaxed it. r²SCAN at 500 eV (PAW, Γ point, dipole correction) then relaxed it for up to 12 steps, towards 0.12 eV/Å. Atoms tagged 0 stayed where the potentials put them, and those tagged 2 moved as one body. The undoped stacks' and crystalline oxides' values were calculated beforehand in the DFT code, with the same PAW files. A threshold shift is the vacuum step of a blank, which is the same stack with a layer of HfO₂, less this stack's.", "check_against_measurements": "This method missed its check: for six elements, differences between mean shifts were 0.32 V off, where 0.25 was allowed and predicting no change gives 0.44. That supports a large change's direction, and not its size. The other quantities are unchecked. No measured shift was compared for Ge. No measured shift was compared for Nb.", "limits": "There is no silicon channel, gate metal or fixed charge, and the layer was put at the interface by hand. The potentials have no explicit long-range electrostatics. PET-MAD's energies favour large dipoles more than r²SCAN's do, so it probably exaggerates differences between layers. The slab's free faces can set its gap. The melt's height is fixed by an assumed volume for each oxide, which the added thickness mostly repeats.", "note": "This is one small glass. Its step scatters from glass to glass by 0.6 to 1.2 V, depending on the layer, so only the mean of many is a prediction. A state's shares are as the DFT code divides it among the atoms, and another division would give other shares.", "zero_of_the_shifts": "The blank only adds HfO₂ to HfO₂, which should shift nothing, yet its vacuum step lies 0.26 ± 0.05 V from that of the stack with no layer, for an unknown cause. So the zero of these shifts is unsure by about that much, and those from the blank were mostly more negative than the measured ones. This layer's mean shift is negative from the blank and positive from the stack with no layer, so the calculation doesn't show which way it moves a threshold.", "threshold_shift_of_all_cells_V": {"mean": -0.135, "standard_error": 0.064, "cells": 125, "mean_from_the_stack_with_no_layer": 0.124}, "r2SCAN": {"vacuum_step_hafnia_less_silica_eV": -1.98, "slab_gap_eV": 4.027, "highest_filled_state_shares": {"O": 0.95, "Si": 0.0, "Hf": 0.05, "Ge": 0.01, "Nb": 0.0}, "lowest_empty_state_shares": {"O": 0.32, "Si": 0.02, "Hf": 0.04, "Ge": 0.01, "Nb": 0.62}, "threshold_shift_V": 0.964, "largest_force_left_eV_per_angstrom": 0.112, "dopants": {"Ge": {"effective_coordination_number": 4.07, "oxygen_bond_angstrom": 1.765, "share_of_its_oxygens_on_Si": 0.12, "share_of_its_oxygens_on_Hf": 0.75}, "Nb": {"effective_coordination_number": 4.33, "oxygen_bond_angstrom": 1.893, "share_of_its_oxygens_on_Si": 0.33, "share_of_its_oxygens_on_Hf": 0.44}}, "Si_O_Si_bridges": 43, "oxygens_on_one_Si": 10, "O_O_bonds": 0}, "structure_from_the_learned_potentials": {"cell_angstrom": [10.5, 10.5, 30.0], "elements": "O Si O O O Si Si Si Si O O Si O O O O Si O O O O O O Si O Si O O O O O Si O O O O Si O O Si O O Si O Si Si O O O Si Si Si Si O Si Si O Si O O O Si Si O O O O O O O O O O Hf O O O Hf Hf Hf O O O Hf O O O O Hf Hf Hf Hf O Hf Hf O O O O O Hf Hf O O O Hf Hf Hf O O O O O O O Hf O O O O O O O Hf O O Hf Hf Hf O O Hf O O O O Hf O O O O O O Hf O O O Ge O O Ge Nb Ge Ge O O O O O O Nb O O Nb Nb O O O O O", "tags": "10011101111111000001100011010111011110101011100001010001110100000111000122221112212121111111212211222121222122221112111221121212211122112211221211111111111111111111111111", "positions_angstrom": [[3.135, 9.777, 12.072], [4.524, 10.298, 6.142], [1.972, 4.996, 6.687], [2.867, 0.034, 9.751], [2.099, 5.229, 10.904], [5.471, 2.703, 11.504], [3.104, 3.962, 7.258], [1.51, 6.837, 14.557], [4.692, 10.168, 11.682], [1.218, 8.607, 10.354], [1.234, 6.26, 13.096], [2.0, 9.796, 15.224], [4.959, 1.203, 11.309], [6.91, 2.97, 10.735], [4.598, 0.019, 7.779], [3.506, 0.895, 5.478], [0.924, 6.164, 7.153], [7.426, 4.479, 6.535], [9.435, 8.549, 8.851], [2.846, 6.357, 15.311], [9.201, 1.826, 12.268], [1.912, 10.171, 7.083], [0.801, 6.593, 8.722], [9.848, 1.529, 6.486], [1.616, 8.461, 14.402], [0.738, 5.574, 11.725], [3.828, 8.836, 5.917], [5.97, 5.591, 13.141], [4.62, 3.964, 6.591], [9.028, 4.181, 16.997], [4.642, 6.123, 10.79], [0.09, 7.643, 9.717], [3.237, 8.404, 8.436], [0.104, 2.778, 14.29], [5.682, 2.99, 13.087], [6.718, 7.723, 11.838], [1.911, 9.943, 10.948], [7.57, 10.186, 7.735], [7.708, 5.932, 15.468], [2.565, 8.672, 6.962], [0.016, 8.981, 18.942], [9.697, 3.078, 6.892], [9.635, 3.19, 13.053], [8.488, 9.748, 12.376], [6.066, 6.252, 11.64], [2.15, 1.126, 6.361], [9.974, 0.565, 7.799], [9.91, 5.659, 6.769], [6.497, 2.114, 7.122], [3.579, 4.918, 10.313], [7.138, 0.727, 6.551], [9.418, 0.374, 11.597], [8.919, 4.444, 7.24], [8.658, 4.427, 8.859], [4.135, 9.626, 9.064], [7.309, 4.26, 9.795], [5.115, 9.34, 10.293], [7.127, 8.941, 12.829], [6.092, 4.233, 8.737], [0.576, 0.193, 11.565], [2.488, 2.455, 7.257], [8.942, 10.105, 8.617], [6.124, 3.7, 7.193], [1.508, 7.546, 6.479], [8.492, 1.073, 5.706], [7.222, 5.533, 10.756], [8.836, 0.306, 10.076], [10.223, 6.628, 10.952], [3.309, 4.565, 8.723], [6.03, 0.002, 5.606], [0.724, 1.404, 5.629], [4.258, 3.607, 10.961], [3.547, 2.681, 22.704], [5.297, 3.798, 22.985], [0.05, 5.208, 22.503], [5.29, 5.169, 24.454], [7.923, 9.908, 18.642], [7.255, 0.34, 20.369], [6.923, 5.505, 20.462], [7.05, 1.215, 24.095], [7.048, 10.458, 22.513], [8.852, 1.494, 20.235], [1.796, 10.419, 24.467], [5.129, 3.507, 17.723], [7.044, 7.932, 22.696], [3.764, 8.081, 18.848], [1.823, 9.241, 20.663], [8.923, 1.659, 17.388], [9.764, 10.324, 17.333], [3.774, 0.799, 20.53], [10.432, 5.346, 20.349], [1.588, 2.626, 18.933], [3.535, 5.209, 22.503], [8.458, 3.124, 18.782], [8.801, 3.797, 22.988], [8.794, 5.172, 24.455], [1.787, 1.404, 20.678], [5.331, 4.127, 20.912], [8.802, 10.419, 24.465], [5.298, 10.42, 24.468], [5.295, 9.05, 22.995], [3.581, 4.947, 20.321], [3.544, 10.457, 22.511], [2.346, 0.693, 14.473], [0.05, 2.682, 22.706], [3.541, 6.46, 24.089], [1.798, 3.799, 22.992], [0.144, 0.113, 20.399], [0.049, 10.46, 22.507], [0.043, 7.934, 22.699], [5.301, 2.362, 24.514], [1.79, 7.612, 24.518], [8.599, 4.127, 20.74], [5.332, 9.421, 20.774], [9.807, 6.321, 18.478], [3.549, 1.212, 24.095], [4.973, 6.519, 20.805], [8.77, 6.632, 20.701], [4.259, 1.976, 16.646], [1.8, 2.362, 24.522], [5.295, 7.61, 24.517], [1.679, 6.52, 20.13], [3.514, 0.236, 18.68], [7.042, 6.462, 24.084], [10.46, 3.761, 19.077], [7.04, 5.208, 22.499], [3.661, 6.926, 16.994], [8.795, 9.05, 22.991], [0.049, 1.211, 24.095], [3.616, 3.017, 19.261], [4.029, 5.338, 18.261], [8.662, 8.006, 19.2], [7.051, 2.683, 22.701], [8.791, 7.612, 24.515], [0.744, 10.157, 16.146], [1.77, 4.096, 20.81], [1.793, 9.05, 22.992], [3.543, 7.933, 22.704], [1.806, 7.57, 17.576], [5.599, 1.431, 20.599], [1.794, 5.17, 24.465], [8.799, 2.362, 24.522], [8.808, 9.362, 20.905], [0.043, 6.464, 24.088], [8.409, 10.301, 15.838], [6.632, 2.113, 18.161], [6.889, 4.519, 18.71], [1.787, 8.067, 19.249], [0.228, 6.286, 15.459], [0.488, 0.95, 18.607], [7.054, 7.566, 15.792], [7.211, 1.043, 16.484], [5.153, 7.952, 19.856], [4.18, 0.277, 17.061], [5.763, 9.84, 12.845], [3.328, 9.498, 16.164], [5.817, 10.254, 16.848], [5.544, 4.349, 15.939], [6.952, 2.281, 15.213], [6.707, 7.371, 19.263], [6.528, 4.136, 14.314], [5.483, 7.482, 16.447], [8.322, 3.951, 13.646], [9.325, 5.9, 16.626], [1.826, 2.479, 15.081], [10.398, 4.215, 12.038], [7.351, 8.413, 14.33], [8.403, 7.785, 17.002], [1.704, 2.863, 16.95], [2.85, 3.596, 14.294]]}, "structure_after_r2SCAN": {"cell_angstrom": [10.5, 10.5, 30.0], "elements": "O Si O O O Si Si Si Si O O Si O O O O Si O O O O O O Si O Si O O O O O Si O O O O Si O O Si O O Si O Si Si O O O Si Si Si Si O Si Si O Si O O O Si Si O O O O O O O O O O Hf O O O Hf Hf Hf O O O Hf O O O O Hf Hf Hf Hf O Hf Hf O O O O O Hf Hf O O O Hf Hf Hf O O O O O O O Hf O O O O O O O Hf O O Hf Hf Hf O O Hf O O O O Hf O O O O O O Hf O O O Ge O O Ge Nb Ge Ge O O O O O O Nb O O Nb Nb O O O O O", "tags": "10011101111111000001100011010111011110101011100001010001110100000111000122221112212121111111212211222121222122221112111221121212211122112211221211111111111111111111111111", "positions_angstrom": [[3.164, 9.716, 12.042], [4.524, 10.298, 6.142], [1.972, 4.996, 6.687], [2.865, 0.027, 9.744], [2.121, 5.25, 10.86], [5.487, 2.7, 11.479], [3.104, 3.962, 7.258], [1.555, 6.948, 14.407], [4.71, 10.161, 11.671], [1.215, 8.588, 10.363], [1.248, 6.346, 12.975], [2.114, 9.91, 15.006], [4.924, 1.213, 11.346], [6.92, 2.908, 10.682], [4.598, 0.019, 7.779], [3.506, 0.895, 5.478], [0.924, 6.164, 7.153], [7.426, 4.479, 6.535], [9.435, 8.549, 8.851], [2.914, 6.458, 15.105], [9.24, 1.839, 12.25], [1.912, 10.171, 7.083], [0.801, 6.593, 8.722], [9.848, 1.529, 6.486], [1.621, 8.572, 14.246], [0.748, 5.588, 11.651], [3.828, 8.836, 5.917], [6.007, 5.667, 13.111], [4.62, 3.964, 6.591], [9.164, 4.202, 16.826], [4.668, 6.145, 10.752], [0.083, 7.644, 9.705], [3.237, 8.404, 8.436], [0.225, 2.8, 14.214], [5.758, 3.036, 13.04], [6.772, 7.742, 11.73], [1.925, 9.922, 10.941], [7.57, 10.186, 7.735], [7.741, 5.926, 15.378], [2.565, 8.672, 6.962], [0.109, 9.04, 18.73], [9.697, 3.078, 6.892], [9.706, 3.2, 13.013], [8.534, 9.756, 12.336], [6.093, 6.276, 11.589], [2.15, 1.126, 6.361], [9.974, 0.565, 7.799], [9.91, 5.659, 6.769], [6.497, 2.114, 7.122], [3.604, 4.934, 10.294], [7.138, 0.727, 6.551], [9.456, 0.391, 11.572], [8.919, 4.444, 7.24], [8.658, 4.427, 8.859], [4.135, 9.626, 9.064], [7.315, 4.225, 9.783], [5.142, 9.366, 10.272], [7.175, 8.941, 12.745], [6.092, 4.233, 8.737], [0.607, 0.201, 11.546], [2.488, 2.455, 7.257], [8.942, 10.105, 8.617], [6.124, 3.7, 7.193], [1.508, 7.546, 6.479], [8.492, 1.073, 5.706], [7.232, 5.477, 10.767], [8.852, 0.325, 10.064], [10.184, 6.611, 10.908], [3.309, 4.565, 8.723], [6.03, 0.002, 5.606], [0.724, 1.404, 5.629], [4.286, 3.627, 10.95], [3.633, 2.734, 22.496], [5.384, 3.851, 22.777], [0.137, 5.261, 22.295], [5.377, 5.222, 24.246], [8.025, 9.97, 18.422], [7.334, 0.4, 20.152], [7.009, 5.557, 20.255], [7.136, 1.268, 23.886], [7.134, 10.511, 22.304], [8.946, 1.536, 20.057], [1.882, 10.472, 24.258], [5.208, 3.5, 17.574], [7.131, 7.985, 22.487], [3.845, 8.113, 18.633], [1.902, 9.286, 20.47], [9.01, 1.692, 17.226], [9.896, 10.39, 17.116], [3.857, 0.906, 20.336], [10.525, 5.404, 20.148], [1.666, 2.692, 18.748], [3.622, 5.262, 22.295], [8.548, 3.171, 18.595], [8.887, 3.85, 22.78], [8.88, 5.224, 24.247], [1.852, 1.46, 20.508], [5.427, 4.184, 20.707], [8.889, 10.472, 24.256], [5.384, 10.473, 24.26], [5.381, 9.103, 22.787], [3.669, 4.992, 20.13], [3.63, 10.51, 22.303], [2.532, 0.784, 14.249], [0.136, 2.735, 22.497], [3.627, 6.513, 23.88], [1.884, 3.852, 22.783], [0.233, 0.186, 20.2], [0.135, 10.512, 22.299], [0.13, 7.986, 22.49], [5.387, 2.415, 24.306], [1.876, 7.665, 24.31], [8.672, 4.181, 20.54], [5.425, 9.455, 20.565], [9.902, 6.37, 18.308], [3.635, 1.265, 23.886], [5.048, 6.573, 20.586], [8.86, 6.687, 20.522], [4.298, 1.993, 16.481], [1.886, 2.414, 24.314], [5.382, 7.662, 24.308], [1.765, 6.577, 19.923], [3.608, 0.254, 18.508], [7.129, 6.515, 23.876], [10.537, 3.808, 18.914], [7.126, 5.261, 22.291], [3.722, 6.916, 16.814], [8.882, 9.103, 22.783], [0.136, 1.264, 23.887], [3.716, 2.994, 19.134], [4.072, 5.324, 18.084], [8.758, 8.067, 19.018], [7.138, 2.736, 22.493], [8.877, 7.665, 24.307], [0.904, 10.396, 15.942], [1.856, 4.154, 20.61], [1.88, 9.103, 22.784], [3.629, 7.986, 22.496], [1.883, 7.633, 17.37], [5.693, 1.479, 20.477], [1.88, 5.223, 24.257], [8.885, 2.415, 24.313], [8.884, 9.417, 20.698], [0.13, 6.517, 23.88], [8.533, 10.35, 15.635], [6.714, 2.106, 18.058], [6.98, 4.563, 18.506], [1.876, 8.128, 19.047], [0.292, 6.399, 15.326], [0.591, 1.019, 18.416], [7.107, 7.569, 15.688], [7.31, 1.039, 16.355], [5.242, 8.004, 19.631], [4.256, 0.289, 16.882], [5.801, 9.823, 12.813], [3.413, 9.536, 15.954], [5.895, 10.267, 16.695], [5.561, 4.41, 15.83], [7.003, 2.347, 15.18], [6.808, 7.425, 19.081], [6.596, 4.207, 14.238], [5.548, 7.516, 16.355], [8.4, 3.972, 13.606], [9.407, 5.931, 16.472], [1.978, 2.54, 14.95], [10.452, 4.214, 11.981], [7.426, 8.38, 14.224], [8.476, 7.807, 16.846], [1.827, 3.024, 16.802], [2.94, 3.697, 14.152]]}, "run_times": ["melt and quench of 2 cells with the learned potential PET-MAD, 64 runs (170 atoms): 2,487 to 5,472 s each on 4 vCPUs (AMD EPYC, Intel Xeon).", "r²SCAN relaxation, 128 runs (170 atoms): 121 to 1,749 s each on 16 vCPUs (AMD EPYC, Intel Xeon).", "HSE06 single point, 4 runs (170 atoms): 461 to 986 s each on 16 vCPUs (AMD EPYC, Intel Xeon)."]}